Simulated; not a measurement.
{"formula": "RhZn4Ga", "space_group": "C2/c", "property": "orbital make-up of the electronic states", "method": {"name": "r²SCAN, with Löwdin's projections of the states", "program": "our DFT code", "known_error": "In our tests on 61 crystals, our DFT code and VASP agreed within 0.05 eV on a centre and 1 point on a share nine times in ten, but another choice of orbitals often changes a share by 10 to 60% of itself, and typically moves a centre by 0.1 eV, or by 0.3 for an early metal's d and 0.7 for a metal's p."}, "notes": ["Our DFT code projects the states on free atoms' orbitals, made orthogonal by Löwdin's method, and our own script averages over energy, so counts and shares are approximate.", "A shell's centre is the mean energy of the middle 80% of its filled states, over all its element's atoms, and its marks are the means around their 10% and 90% points. Its count includes its share of the bonds, so a formally empty shell has one too.", "In our tests against measurement (in arXiv:1505.05245 and arXiv:2007.11150), r²SCAN put the d states of Zn and Cd 1.6 to 3.2 eV too high.", "Energies are from the Fermi level, and states are counted down to −12 eV, or −17 for Zn 3d, Ga 4s and Ga 4p. A shell may have gaps between its marks, so its centre is a mean and needn't be a level. Weight in a distant band can pull a mark far out, and the centre too.", "Densities of states are of both spins, and are converged to about 5%, except beside narrow peaks and in dips. Those at the Fermi level are averaged over about 0.1 eV, so beside a steep edge they take in its tail."], "caution": "Some of these results are doubtful; see the notes after them.", "structure": {"cell": {"a": 5.032, "b": 14.378, "c": 4.752, "beta": 92.64}, "sites": [["Rh", "4e", 0, 0.1375, 0.25], ["Zn", "8f", 0.2343, 0.0286, 0.6296], ["Zn", "8f", 0.2479, 0.2014, 0.7581], ["Ga", "4e", 0, 0.6289, 0.25]], "relaxed_in": "r²SCAN", "starting_structure": "a calculated one from the Alexandria database"}, "values": {"filled_shells": {"Rh 4d": {"electrons_per_atom": 8.7, "centre_eV": -2.69, "lower_mark_eV": -5.0, "upper_mark_eV": -1.3}, "Zn 3d": {"electrons_per_atom": 10.0, "centre_eV": -7.82, "lower_mark_eV": -8.4, "upper_mark_eV": -7.2}, "Ga 4s": {"electrons_per_atom": 1.5, "centre_eV": -7.18, "lower_mark_eV": -10.1, "upper_mark_eV": -2.0}, "Ga 4p": {"electrons_per_atom": 3.1, "centre_eV": -4.19, "lower_mark_eV": -8.3, "upper_mark_eV": -1.0}}, "states_at_the_fermi_level_per_eV_per_atom": 0.2, "mean_states_per_eV_per_atom_in_ranges_from_the_fermi_level": {"−1.5 to 0 eV": 0.36, "−0.3 to 0 eV": 0.18, "0 to 0.3 eV": 0.24, "0 to 1.5 eV": 0.24}, "shares_at_the_fermi_level_percent": {"Rh 4d": 26, "Ga 4p": 24, "Ga 4s": 2, "Zn 3d": 2, "the rest": 47}, "states_at_the_fermi_level_per_eV_per_atom_of_its_element": {"Rh 4d": 0.31, "Zn 3d": 0.006, "Ga 4s": 0.023, "Ga 4p": 0.28}}, "ground_state": {"method": "r²SCAN", "program": "our DFT code", "energy_above_hull_meV_per_atom": 77, "magnetic_order": "none"}, "notes_on_the_results": {"notes": ["Within 1.5 eV of the Fermi level the density of states, per eV and atom and averaged over about 0.1 eV, is highest (0.64) at −1.45 eV. Within 1.5 eV of the Fermi level it is lowest (0.18) at −0.25 eV.", "The rest of the states lies in shells that aren't named, such as most elements' outer s, or in no orbital, as between the atoms. At the Fermi level it is so large that the named shells are a poor description. Most metals' empty p shells aren't projected on, so their neighbours' counts and shares take in part of that weight."]}, "run_times": {"this_property": ["Our DFT code, r²SCAN single point with density of states (12 atoms, 8×8×8 k-mesh, 14×14×14 k-mesh for the density of states): 62 s on 16 vCPUs (AMD EPYC)."]}}